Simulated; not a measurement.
{"formula": "Y5PtAg4", "space_group": "P4/mmm", "property": "optical response and colour of a metal", "method": {"name": "r²SCAN", "program": "dft", "known_error": "In our tests on 21 metals, its reflectance near 633 nm missed the measured one by 4 percentage points in the median, but by 19 to 28 in copper, TiN and AuAl₂, and in an earlier test by 38 in VN."}, "notes": ["The spectrum is that of independent particles, without local fields or spin–orbit coupling. The free electrons' damping isn't calculated, but taken as 0.1 eV. The transitions between bands are smeared by 0.1 eV, and their lifetimes, which would smooth peaks and dips, are left out.", "A reflectance is a flat surface's at normal incidence, and the colour is that of its mirror reflection in daylight. They and ε are means over polarisations. The film is free-standing and has that mean ε, and the sunlight is AM1.5G. The sphere is far smaller than the wavelength, and a value for a range is a mean over photon energy.", "r²SCAN puts the filled d bands of Ag too high, so any transitions from them begin too low, in a true metal by some tenths of an eV.", "The lowest plasmon is taken as the first energy at which ε₁ rises through zero with an ε₂ under 2, or under 5 if that zero is sharp. The strongest peak of energy loss can lie far higher. Over 8 eV ε₁ often grazes zero, so the plasmon can be many eV wide, and another zero could have counted. Its energy hasn't been tested against measurement."], "structure": {"cell": {"a": 3.58, "c": 18.147}, "sites": [["Y", "1a", 0, 0, 0], ["Y", "2g", 0, 0, 0.2033], ["Y", "2g", 0, 0, 0.4084], ["Pt", "1d", 0.5, 0.5, 0.5], ["Ag", "2h", 0.5, 0.5, 0.1013], ["Ag", "2h", 0.5, 0.5, 0.3037]], "relaxed_in": "r²SCAN", "starting_structure": "a calculated one from the Alexandria database"}, "values": {"unscreened_plasma_energy_of_free_electrons_eV": 4.92, "least_unscreened_plasma_energy_over_polarisations_eV": 4.61, "polarisation_of_plasmon_and_onset": "none, as they are those of the mean ε", "lowest_plasmon_eV": 11.53, "interband_onset_eV": null, "reflectance_percent": {"450 nm": 33, "550 nm": 40, "633 nm": 52, "650 nm": 56}, "permittivity_at_633_nm": {"ε1": -3.9, "ε2": 5.9}, "interband_ε2": {"0.5 eV": 63, "0.75 eV": 42, "1 eV": 19, "1.25 eV": 11, "1.5 eV": 6.3, "2 eV": 5.5, "3 eV": 5.1, "5 eV": 7.3}, "plasmonic_quality_−ε1/ε2_at_633_nm": 0.66, "colour_CIELAB": {"L*": 70, "a*": 5, "b*": 10, "C*": 11}, "sunlight_absorbed_by_an_opaque_piece_percent": 38, "daylight_through_a_10_nm_film_percent": 53, "width_of_hyperbolic_range_eV": 0.0, "absorption_of_a_small_sphere_in_water_um2_per_um3": {"400 to 700 nm": 34, "700 to 1350 nm": 7.2}, "mean_interband_ε2_from_800_to_2500_nm": 26}, "ground_state": {"method": "r²SCAN", "program": "dft", "energy_above_hull_meV_per_atom": 15, "magnetic_order": "none"}, "notes_on_the_results": {"notes": ["The free electrons' plasma energy is 4.92 eV (5.1 across c and 4.6 along c). The mean ε₁ first rises through zero at 2.73 eV, but with an ε₂ of 5.9 that is too damped to count as a plasmon. The lowest zero that is sharp, or has little loss, is the plasmon at 11.53 eV.", "Up to 8 eV, the mean ε₂ of the transitions between bands has a local peak of 8.4 at 4.5 eV. It is already over 1 at 0.3 eV, the lowest energy that is looked at, so no onset is given. A clear window, in which it stays under 1 just above the plasmon, is looked for only where the plasmon lies under 5 eV.", "Between 0.5 and 5 eV, a small sphere of it in water absorbs with its most prominent peak at 2.80 eV, where its cross-section for each volume is 37 μm² per μm³ and ε is −0.05 + 5.7i for the polarisation that absorbs most. By 5 eV that cross-section has risen further, to 58. The sphere's plasmon needs ε₁ near −3.5 and a small ε₂.", "From 4.99 eV to 5.18 eV, ε₁ is negative for one polarisation and positive for another, and that is the widest of several such stretches. But to count as hyperbolic it has to be larger in size than ε₂ in both, and no such range is 0.05 eV wide. Within that stretch it comes nearest at 5.13 eV, where ε is −0.21 + 6.9i across c and 0.26 + 7.6i along c."]}, "run_times": {"this_property": ["r²SCAN single point with independent-particle optics (10 atoms, 288 k-points, 174 bands, k·p interpolation between the k-points): 2.0 min on 4 vCPUs (AMD EPYC)."]}}